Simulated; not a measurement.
{"material": "amorphous SiO₂/largely crystalline HfO₂ with an oxide layer of Hg", "family": "dipole layers between amorphous silica and largely crystalline hafnia", "design": {"dopant": "Hg", "codopant": null, "share": 50}, "added_cations_1e14_per_cm2": {"Hg": 7.26}, "method": "Learned potentials made this structure. NEP89 quenched the two films, and PET-MAD relaxed them, and then, with every mass set to 25 u, melted the middle of the stack at 5000 K, held it at 3200 K for 4.5 ps, cooled it to 1400 K in 9 ps and then to 100 K, and relaxed it. r²SCAN at 500 eV (PAW, Γ point, dipole correction) then relaxed it for up to 12 steps, towards 0.12 eV/Å. Atoms tagged 0 stayed where the potentials put them, and those tagged 2 moved as one body. The undoped stacks' and crystalline oxides' values were calculated beforehand in the DFT code, with the same PAW files. A threshold shift is the vacuum step of a blank, which is the same stack with a layer of HfO₂, less this stack's.", "check_against_measurements": "This method missed its check: for six elements, differences between mean shifts were 0.32 V off, where 0.25 was allowed and predicting no change gives 0.44. That supports a large change's direction, and not its size. The other quantities are unchecked. No measured shift was compared for Hg.", "limits": "There is no silicon channel, gate metal or fixed charge, and the layer was put at the interface by hand. The potentials have no explicit long-range electrostatics. PET-MAD's energies favour large dipoles more than r²SCAN's do, so it probably exaggerates differences between layers. The slab's free faces can set its gap. The melt's height is fixed by an assumed volume for each oxide, which the added thickness mostly repeats.", "note": "This is one small glass. Its step scatters from glass to glass by 0.6 to 1.2 V, depending on the layer, so only the mean of many is a prediction. A state's shares are as the DFT code divides it among the atoms, and another division would give other shares.", "zero_of_the_shifts": "The blank only adds HfO₂ to HfO₂, which should shift nothing, yet its vacuum step lies 0.26 ± 0.05 V from that of the stack with no layer, for an unknown cause. So the zero of these shifts is unsure by about that much, and those from the blank were mostly more negative than the measured ones.", "left_out_of_the_mean_because": "the gap was under 0.2 eV", "r2SCAN": {"vacuum_step_hafnia_less_silica_eV": -1.466, "slab_gap_eV": 0.028, "highest_filled_state_shares": {"O": 0.89, "Si": 0.01, "Hf": 0.03, "Hg": 0.07}, "lowest_empty_state_shares": {"O": 0.92, "Si": 0.03, "Hf": 0.01, "Hg": 0.04}, "threshold_shift_V": -0.229, "largest_force_left_eV_per_angstrom": 0.103, "dopants": {"Hg": {"effective_coordination_number": 2.8, "oxygen_bond_angstrom": 2.208, "share_of_its_oxygens_on_Si": 0.45, "share_of_its_oxygens_on_Hf": 0.6}}, "Si_O_Si_bridges": 43, "oxygens_on_one_Si": 10, "O_O_bonds": 0}, "structure_from_the_learned_potentials": {"cell_angstrom": [10.5, 10.5, 29.0], "elements": "O O O O O Si Si O O O O O O O Si O O Si O O O Si Si Si Si O O Si O O O Si O Si O O O O O O O Si O O O Si O Si O O Si Si O O Si O Si O O Si Si O O O Si O Si O O Si O Si O O O O Hf Hf O Hf Hf O O O O O O O O Hf O O Hf Hf O Hf O Hf Hf O O O Hf O Hf Hf O Hf O Hf O O O O Hf O Hf Hf O Hf O Hf O Hf O O O O O O O O O O O O O O O Hf Hf Hf O O O O O Hg Hg Hg O Hg Hg O O Hg Hg O Hg O", "tags": "0001000011000001111000010111010011111001001001101011111011010011100111102112122122111112222121222111112112221121221212221112111222121122212121121111111111111111", "positions_angstrom": [[8.595, 2.858, 5.263], [7.49, 2.323, 7.573], [4.572, 2.184, 7.857], [5.324, 5.978, 10.906], [8.938, 7.068, 8.514], [7.246, 3.088, 6.164], [4.482, 1.883, 6.268], [7.182, 4.684, 6.446], [7.867, 2.734, 11.739], [3.831, 0.636, 9.874], [0.291, 10.341, 7.927], [3.583, 8.041, 5.811], [9.866, 8.601, 6.221], [5.073, 6.066, 6.375], [10.054, 2.414, 5.865], [9.802, 4.401, 12.13], [10.282, 4.31, 14.806], [4.993, 1.734, 9.392], [5.056, 3.124, 10.369], [5.875, 2.416, 5.584], [7.478, 7.368, 6.412], [3.532, 6.531, 6.415], [8.811, 2.454, 8.495], [4.785, 7.47, 11.345], [6.568, 6.095, 6.949], [8.926, 3.664, 9.545], [2.045, 9.349, 10.506], [3.24, 5.772, 13.251], [2.935, 6.519, 7.935], [3.203, 4.8, 10.073], [10.207, 0.818, 5.527], [3.209, 9.513, 6.398], [4.041, 4.508, 12.536], [9.739, 8.217, 13.565], [0.473, 8.621, 12.548], [3.753, 6.056, 14.74], [9.052, 1.151, 9.395], [2.65, 5.409, 5.601], [6.499, 6.269, 8.57], [6.359, 0.955, 9.463], [4.184, 0.282, 6.023], [2.167, 3.931, 6.142], [0.923, 5.88, 9.387], [8.343, 9.506, 8.04], [10.048, 2.59, 7.475], [7.73, 6.702, 9.583], [6.034, 1.735, 13.362], [9.527, 10.202, 8.937], [7.991, 5.57, 10.733], [0.786, 3.398, 5.439], [4.512, 4.528, 10.967], [0.717, 9.722, 11.353], [9.98, 9.482, 10.315], [4.366, 8.411, 10.104], [9.49, 5.044, 13.633], [2.064, 4.099, 7.776], [3.361, 9.598, 9.59], [0.782, 0.725, 11.937], [1.741, 9.798, 5.803], [8.574, 4.053, 11.072], [8.673, 8.107, 7.245], [3.147, 9.31, 8.001], [9.802, 6.626, 13.815], [7.376, 0.05, 11.786], [7.269, 8.938, 11.75], [3.262, 2.797, 5.737], [2.335, 5.307, 8.847], [7.418, 8.109, 10.357], [8.536, 1.096, 13.954], [7.518, 1.436, 12.684], [8.32, 8.407, 12.832], [0.245, 10.005, 6.337], [3.84, 2.604, 23.671], [4.92, 2.836, 20.076], [2.136, 2.464, 15.285], [1.399, 2.603, 23.731], [0.888, 6.083, 18.415], [2.548, 4.353, 23.306], [9.048, 7.852, 21.717], [9.26, 0.316, 15.815], [10.46, 6.102, 22.207], [9.089, 9.608, 23.667], [4.988, 0.738, 17.598], [10.248, 6.123, 20.114], [9.695, 0.023, 17.863], [10.144, 7.68, 18.056], [9.943, 2.072, 16.307], [9.088, 2.607, 23.669], [6.647, 2.605, 23.724], [2.547, 0.852, 23.304], [6.328, 0.855, 21.906], [5.026, 6.18, 20.065], [7.794, 4.354, 23.298], [3.66, 4.326, 19.605], [1.399, 9.601, 23.73], [10.462, 2.604, 22.201], [9.051, 0.861, 21.713], [0.71, 3.552, 16.296], [6.181, 9.547, 18.358], [5.041, 9.397, 20.039], [5.77, 6.541, 16.356], [10.155, 4.483, 17.97], [2.547, 7.851, 23.307], [7.356, 10.465, 16.666], [6.258, 6.128, 18.396], [5.21, 6.105, 22.197], [6.324, 4.355, 21.907], [7.795, 7.854, 23.299], [7.817, 6.022, 19.763], [0.856, 9.326, 18.089], [3.8, 0.855, 21.719], [5.798, 8.385, 12.26], [6.648, 6.105, 23.722], [3.841, 9.607, 23.676], [3.645, 6.406, 16.658], [3.799, 7.859, 21.72], [8.8, 7.852, 19.614], [7.797, 0.855, 23.296], [1.076, 0.854, 21.915], [10.463, 9.602, 22.2], [1.275, 10.249, 16.389], [8.819, 4.169, 19.482], [10.219, 2.563, 20.106], [5.21, 2.604, 22.198], [4.445, 5.006, 17.86], [2.35, 3.105, 18.721], [7.684, 9.823, 19.659], [1.074, 4.355, 21.92], [1.401, 6.102, 23.737], [3.843, 6.105, 23.673], [2.455, 6.084, 19.707], [6.648, 9.605, 23.725], [2.219, 7.666, 17.71], [10.284, 9.504, 20.078], [9.045, 4.361, 21.714], [3.797, 4.359, 21.717], [9.089, 6.104, 23.678], [2.399, 9.645, 19.385], [1.076, 7.849, 21.918], [9.104, 0.863, 19.619], [5.209, 9.606, 22.201], [3.55, 7.954, 19.609], [1.936, 5.234, 16.83], [6.326, 7.856, 21.908], [3.556, 7.143, 12.364], [4.727, 7.924, 17.972], [1.662, 5.555, 13.238], [6.79, 5.63, 14.979], [2.754, 1.276, 19.664], [1.474, 1.556, 13.61], [7.841, 2.347, 19.368], [3.942, 9.775, 13.905], [3.145, 0.663, 16.531], [7.191, 4.37, 17.993], [7.322, 7.877, 18.162], [6.217, 0.859, 15.172], [6.044, 2.569, 17.954], [9.778, 9.09, 14.909], [1.057, 5.999, 11.354], [7.893, 4.752, 13.651]]}, "structure_after_r2SCAN": {"cell_angstrom": [10.5, 10.5, 29.0], "elements": "O O O O O Si Si O O O O O O O Si O O Si O O O Si Si Si Si O O Si O O O Si O Si O O O O O O O Si O O O Si O Si O O Si Si O O Si O Si O O Si Si O O O Si O Si O O Si O Si O O O O Hf Hf O Hf Hf O O O O O O O O Hf O O Hf Hf O Hf O Hf Hf O O O Hf O Hf Hf O Hf O Hf O O O O Hf O Hf Hf O Hf O Hf O Hf O O O O O O O O O O O O O O O Hf Hf Hf O O O O O Hg Hg Hg O Hg Hg O O Hg Hg O Hg O", "tags": "0001000011000001111000010111010011111001001001101011111011010011100111102112122122111112222121222111112112221121221212221112111222121122212121121111111111111111", "positions_angstrom": [[8.595, 2.858, 5.263], [7.49, 2.323, 7.573], [4.572, 2.184, 7.857], [5.278, 5.897, 10.92], [8.938, 7.068, 8.514], [7.246, 3.088, 6.164], [4.482, 1.883, 6.268], [7.182, 4.684, 6.446], [7.68, 2.746, 11.668], [3.872, 0.575, 9.882], [0.291, 10.341, 7.927], [3.583, 8.041, 5.811], [9.866, 8.601, 6.221], [5.073, 6.066, 6.375], [10.054, 2.414, 5.865], [9.713, 4.32, 12.126], [10.219, 4.231, 14.793], [4.93, 1.738, 9.394], [4.953, 3.077, 10.393], [5.875, 2.416, 5.584], [7.478, 7.368, 6.412], [3.532, 6.531, 6.415], [8.811, 2.454, 8.495], [4.734, 7.398, 11.325], [6.568, 6.095, 6.949], [8.882, 3.667, 9.541], [2.035, 9.321, 10.512], [3.054, 5.751, 13.172], [2.935, 6.519, 7.935], [3.125, 4.781, 10.105], [10.207, 0.818, 5.527], [3.209, 9.513, 6.398], [3.906, 4.476, 12.551], [9.656, 8.174, 13.517], [0.426, 8.535, 12.529], [3.476, 6.102, 14.661], [9.057, 1.152, 9.397], [2.65, 5.409, 5.601], [6.499, 6.269, 8.57], [6.386, 1.057, 9.416], [4.184, 0.282, 6.023], [2.167, 3.931, 6.142], [0.883, 5.887, 9.277], [8.343, 9.506, 8.04], [10.048, 2.59, 7.475], [7.726, 6.698, 9.566], [5.768, 1.672, 13.167], [9.527, 10.202, 8.937], [7.967, 5.581, 10.735], [0.786, 3.398, 5.439], [4.424, 4.482, 11.001], [0.685, 9.655, 11.348], [9.961, 9.441, 10.295], [4.35, 8.353, 10.083], [9.41, 4.966, 13.634], [2.064, 4.099, 7.776], [3.348, 9.546, 9.59], [0.723, 0.641, 11.956], [1.741, 9.798, 5.803], [8.484, 4.038, 11.062], [8.673, 8.107, 7.245], [3.147, 9.31, 8.001], [9.626, 6.578, 13.771], [7.163, 0.04, 11.603], [7.17, 8.909, 11.688], [3.262, 2.797, 5.737], [2.335, 5.307, 8.847], [7.361, 8.1, 10.305], [8.256, 0.998, 13.8], [7.268, 1.423, 12.551], [8.278, 8.504, 12.755], [0.245, 10.005, 6.337], [3.443, 2.448, 23.529], [4.505, 2.684, 19.907], [1.983, 2.34, 15.324], [1.002, 2.447, 23.59], [0.525, 5.98, 18.269], [2.151, 4.197, 23.164], [8.651, 7.696, 21.575], [8.878, 0.218, 15.658], [10.062, 5.946, 22.065], [8.692, 9.452, 23.526], [4.796, 0.638, 17.505], [9.864, 5.972, 19.958], [9.382, -0.047, 17.685], [9.779, 7.574, 17.922], [9.628, 1.964, 16.123], [8.691, 2.451, 23.528], [6.25, 2.449, 23.582], [2.15, 0.696, 23.163], [5.931, 0.699, 21.764], [4.628, 6.021, 19.931], [7.397, 4.198, 23.157], [3.253, 4.162, 19.453], [1.001, 9.445, 23.588], [10.064, 2.448, 22.059], [8.654, 0.705, 21.572], [0.536, 3.355, 16.335], [5.819, 9.376, 18.209], [4.678, 9.223, 19.882], [5.482, 6.317, 16.262], [9.843, 4.342, 17.856], [2.15, 7.695, 23.165], [7.005, 10.217, 16.4], [5.911, 5.964, 18.305], [4.812, 5.949, 22.055], [5.927, 4.199, 21.766], [7.398, 7.698, 23.157], [7.445, 5.867, 19.66], [0.53, 9.206, 17.979], [3.403, 0.699, 21.578], [5.757, 8.28, 12.248], [6.251, 5.949, 23.581], [3.444, 9.451, 23.535], [3.33, 6.276, 16.582], [3.402, 7.703, 21.578], [8.438, 7.706, 19.474], [7.4, 0.699, 23.155], [0.679, 0.698, 21.774], [10.066, 9.446, 22.059], [1.103, 10.182, 16.354], [8.497, 4.055, 19.358], [9.868, 2.41, 19.955], [4.813, 2.448, 22.056], [4.12, 4.819, 17.745], [1.942, 2.95, 18.469], [7.32, 9.702, 19.47], [0.677, 4.199, 21.778], [1.003, 5.946, 23.596], [3.446, 5.949, 23.532], [2.072, 5.931, 19.568], [6.251, 9.449, 23.583], [1.866, 7.555, 17.608], [9.892, 9.372, 19.922], [8.648, 4.204, 21.573], [3.399, 4.202, 21.575], [8.692, 5.948, 23.537], [2.007, 9.487, 19.346], [0.679, 7.693, 21.776], [8.737, 0.702, 19.478], [4.812, 9.449, 22.06], [3.178, 7.807, 19.494], [1.631, 5.125, 16.729], [5.928, 7.7, 21.766], [3.449, 7.092, 12.275], [4.375, 7.751, 17.83], [1.474, 5.557, 13.118], [6.615, 5.464, 14.946], [2.326, 1.166, 19.591], [1.346, 1.463, 13.65], [7.512, 2.236, 19.244], [3.561, 9.28, 14.114], [2.927, 0.48, 16.662], [6.903, 4.232, 17.848], [6.968, 7.705, 18.049], [5.799, 0.559, 14.89], [5.754, 2.482, 17.787], [9.668, 9.047, 14.864], [0.894, 5.984, 11.238], [7.816, 4.646, 13.661]]}, "run_times": ["melt and quench of 2 cells with the learned potential PET-MAD, 64 runs (160 atoms): 2,447 to 7,797 s each on 4 vCPUs (AMD EPYC, Intel Xeon).", "r²SCAN relaxation, 121 runs (160 atoms): 114 to 1,939 s each on 16 vCPUs (AMD EPYC, Intel Xeon).", "HSE06 single point, 3 runs (160 atoms): 553 to 1,151 s each on 16 vCPUs (AMD EPYC, Intel Xeon)."]}